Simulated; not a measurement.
{"title": "Next cycle's ligand exchange, on α-cristobalite SiO₂(101) with 4.9 single silanols per nm²: first YCp₃ binds at O–H and loses Cp as CpH; then H₂O replaces the grafted group's Cp with OH, releasing CpH (twice); and in this step Sn(NMe₂)₄ binds at the grafted group's O–H and loses NMe₂ as HNMe₂", "sort": "next cycle's ligand exchange", "process": "Steps of this sort occur in a precursor's half-cycle of atomic layer deposition. These molecules and this surface are one of many combinations that were calculated for comparison, and need not be a working process.", "equation": "Y–O–H* + Sn(NMe₂)₄ → Y–O–Sn(NMe₂)₃* + HNMe₂", "notation": "A star marks what is bound to the surface. The atoms before a grafted atom count the surface's hydrogens that its ligands have taken, and it may be bonded to more. Cp is cyclopentadienyl and NMe₂ is dimethylamido.", "surface": "α-cristobalite SiO₂(101) with 4.9 single silanols per nm², carrying the product of O–H* + YCp₃ → O–Y(C₅H₅)₂* + CpH, and then of O–Y(C₅H₅)₂* + H₂O → O–Y(C₅H₅)(OH)* + CpH, and then of O–Y(C₅H₅)(OH)* + H₂O → O–Y(OH)₂* + CpH. Its Y atom is bonded to three O and one OH of the face's own", "molecules": ["YCp₃, tris(cyclopentadienyl)yttrium", "H₂O, water", "Sn(NMe₂)₄, tetrakis(dimethylamido)tin (TDMASn)", "HNMe₂, dimethylamine"], "series": [{"series": "on α-cristobalite SiO₂(101) with 4.9 single silanols per nm²: first YCp₃ binds at O–H and loses Cp as CpH; then H₂O replaces the grafted group's Cp with OH, releasing CpH (twice); and in this step M(NMe₂)₄ binds at the grafted group's O–H and loses NMe₂ as HNMe₂", "what_changes": "the central atom M", "here": "Sn"}, {"series": "on α-cristobalite SiO₂(101) with 4.9 single silanols per nm², at a grafted M–OH: Sn(NMe₂)₄ binds at O–H and loses NMe₂ as HNMe₂", "what_changes": "the hydroxide or amide that is grafted beneath", "here": "Y(OH)₂"}], "method": {"slab": "The slab was cut from the bulk crystal, with two sheets of tetrahedra. Its lowest layers are held at the bulk's places, and their cut bonds are capped with H. Its top was annealed with the learned potential PET-MAD-S 1.6, and r²SCAN+rVV10 then chose among several forms. The cell has r²SCAN+rVV10's own lattice constants. For this record DFT relaxed all but the 40 held atoms of the slab's 116 (YSi₃₂H₁₇O₆₆), in a periodic cell of 12.86 by 12.86 Å at 99° (1.63 nm²) that is 30 Å high. Any DFT that went into making the slab beforehand, as for its lattice constants, was done in our DFT code, another plane-wave PAW code.", "dft": "Plane-wave PAW DFT in VASP 6.6.1, with a cutoff of 500 eV, the Γ point alone, Gaussian smearing of 0.01 eV and a dipole correction. Each gas is one molecule in a box, at the same cutoff. The PAW datasets are VASP's C_GW_new, H_GW, N_GW_new, O_GW_new, Si, Sn_d and Y_sv, whose projectors are applied in real space on slabs. Structures were converged on r²SCAN+rVV10's own forces, to 0.03 eV/Å unless a doubt says otherwise, by our optimiser, in which a learned potential only chooses the next point. Each energy is then a single point from a fresh start, with its total moment held at a whole number. Where a closed shell on a slab had orbitals that polarise easily, or a narrow gap, a start with opposed moments was tried too, and a triplet if that won, if the gap was narrow or, in r²SCAN+rVV10, if one atom had filled and empty levels close together. A molecule with a small gap was tried at other total moments. Other methods began from r²SCAN+rVV10's moments, and on a slab kept an open shell's total. The lowest state is given, and that search can miss a lower one. The values in HSE06-D3(BJ), rev-vdW-DF2 and RPBE are such single points on r²SCAN+rVV10's structures, and not those methods' own minima or saddles. RPBE has no dispersion term, so can put a state that dispersion binds, as it does a large adsorbed molecule, far too high. Short launches in RPBE start each run, seed its spins, and print the charges of r²SCAN+rVV10's orbitals, which they then hold still. Their energies and forces, of which VASP can warn, aren't used.", "search": "Paths were searched with the potential PET-MAD (PET-MAD-S 1.6, learned from r²SCAN without spin), with D3(BJ) added. From 2 choices of reacting atoms it relaxed 336 poses with the bonds half made, tried to climb from 48 of them to saddles, and drove the bonds from 30 other starts, and found 24 paths, repeats included. A second learned potential made 185 further searches for saddles and relaxed 200 poses of the adsorbed gas. 5 of the lowest paths were then tried in DFT. The record gives one that runs downhill from the gas if there is one, and otherwise the lowest, preferring those without side reactions. Each saddle has a negative curvature in DFT, and was followed down on both sides. A lower path, or another reaction altogether, may exist. Any barrier between the gas and the path's start wasn't searched for in DFT.", "zero_point_terms": "They are harmonic, from the vibrations of 16 atoms at and around the reacting bonds, with all the others held. Each is for r²SCAN+rVV10's own states, and needn't suit a method whose value is between others. None is given for a value whose free molecule isn't wholly among those atoms. DFT's are from central differences of 0.03 Å, which soften the turning of an X–H, so that a free H₂'s or HF's reads up to about 200i cm⁻¹. "}, "known_errors": ["This sort of step missed our check against measurements. Against 4 measured apparent activation energies, of silanes with silica's OH and of water with Al–CH₃, with zero-point terms added, r²SCAN+rVV10 was off by 0.27 eV on average (31% of their mean size), and too low in 2. On the same structures the error was 0.26 eV (30%) in HSE06-D3(BJ), 0.28 eV (33%) in rev-vdW-DF2, 0.48 eV (56%) in RPBE. Of 5 differences over 0.3 eV between those cases, r²SCAN+rVV10 had the right sign in 3, and was off by 0.45 eV (55%) on average. One reference was measured in supercritical CO₂, and one is our slope through two measured rates. No barrier of a metal precursor, or on a nitride, was checked. As a rough test of energies, one molecule's ligand exchanges in r²SCAN+rVV10 released this share of a whole cycle's measured heat, which includes the film's condensation: 72% for Al₂O₃. These checks, and any counts of repeated searches, are from calculations in our DFT code, another code. On our DFT code's structures for 81 cases, VASP's barriers and energies differed from that code's by a mean 0.016 eV in r²SCAN+rVV10 (1.4% of their mean size), by 0.009 eV or less in HSE06-D3(BJ) and RPBE (under 1%), and by 0.031 eV in rev-vdW-DF2 (3%). In the 38 quickest of 64 cases that were repeated whole, r²SCAN+rVV10's values differed by a median 0.013 eV (1%). But three of those searches ended with another path or site, and had values up to fourfold, or 1.5 eV, apart.", "In 97 random steps of this kind, searched with one potential, a second search with twice the tries found a path more than 0.1 eV lower, or one with no barrier, in 16, where barriers averaged 0.9 eV. Three slower ones hadn't ended, and neither search can find a mechanism that wasn't among its routes.", "In our DFT code, a finer k-mesh moved barriers and reaction energies by under 0.01 eV on average (under 1%), and by 0.17 eV at most.", "Energies are electronic ones, extrapolated to no smearing, with no zero-point, thermal or entropy terms and no spin–orbit coupling. They hold for this slab and coverage, and the slab's size wasn't varied for this case."], "doubts": ["Some of these results are doubtful; see the notes after them."], "reacting_bonds": {"site_and_mechanism": "at an OH bonded to one Y, with that group's own hydrogen", "bonds_to_form": ["H116–N119", "Sn117–O114"], "bonds_to_break": ["O114–H116"], "bonds_free_to_break_or_stay": ["Sn117–N119"]}, "outcome": "One saddle was found on the path. The path's largest rise is from the path's end to the products apart.", "values": [{"quantity": "barrier", "definition": "The energy of the saddle less that of the adsorbed complex. The path itself starts 0.04 eV above the latter, and no barrier between those two was calculated.", "eV": {"r²SCAN+rVV10": 0.34, "HSE06-D3(BJ)": 0.35, "rev-vdW-DF2": 0.26, "RPBE": 0.36}, "agreement": "The slab's 3 methods with dispersion span 0.09 eV, or 26% of r²SCAN+rVV10's value.", "zero_point_term_to_add_eV": {"r²SCAN+rVV10": -0.09}}, {"quantity": "saddle's energy from the gas", "definition": "The energy of the saddle less that of the reactants apart. It's negative where the saddle lies below the gas's level.", "eV": {"r²SCAN+rVV10": -1.61, "HSE06-D3(BJ)": -1.36, "rev-vdW-DF2": -1.46, "RPBE": 0.31}, "agreement": "The slab's 3 methods with dispersion agree on the sign, and span 0.25 eV, or 16% of r²SCAN+rVV10's value. RPBE, without dispersion, has the opposite sign to r²SCAN+rVV10."}, {"quantity": "reverse barrier", "definition": "The energy of the saddle less that of the path's end.", "eV": {"r²SCAN+rVV10": 1.16, "HSE06-D3(BJ)": 1.13, "rev-vdW-DF2": 1.02, "RPBE": 0.25}, "agreement": "The slab's 3 methods with dispersion span 0.14 eV, or 12% of r²SCAN+rVV10's value.", "zero_point_term_to_add_eV": {"r²SCAN+rVV10": -0.22}}, {"quantity": "largest rise", "definition": "Each method's own largest rise from one state to a later one, between the reactants and the products, among the states that it calculated. In r²SCAN+rVV10 it's from the path's end to the products apart.", "eV": {"r²SCAN+rVV10": 1.12, "HSE06-D3(BJ)": 0.98, "rev-vdW-DF2": 0.98, "RPBE": 0.36}, "agreement": "The slab's 3 methods with dispersion span 0.14 eV, or 13% of r²SCAN+rVV10's value.", "zero_point_term_to_add_eV": {"r²SCAN+rVV10": -0.1}}, {"quantity": "adsorption energy", "definition": "The energy of the adsorbed complex less that of the reactants apart. It's negative where the gas binds, before it reacts. Only places near the reacting sites were searched.", "eV": {"r²SCAN+rVV10": -1.95, "HSE06-D3(BJ)": -1.72, "rev-vdW-DF2": -1.72, "RPBE": -0.05}, "agreement": "The slab's 3 methods with dispersion agree on the sign, and span 0.23 eV, or 12% of r²SCAN+rVV10's value. RPBE, without dispersion, has the same sign as r²SCAN+rVV10."}, {"quantity": "reaction energy", "definition": "The energy of the products apart less that of the reactants apart. It's negative where the step releases energy. The surface after was relaxed from this path's end, and may not be in its lowest form.", "eV": {"r²SCAN+rVV10": -1.65, "HSE06-D3(BJ)": -1.51, "rev-vdW-DF2": -1.49, "RPBE": -0.15}, "agreement": "The slab's 3 methods with dispersion agree on the sign, and span 0.16 eV, or 10% of r²SCAN+rVV10's value. RPBE, without dispersion, has the same sign as r²SCAN+rVV10."}, {"quantity": "reaction energy to the lowest product found", "definition": "The same equation's energy, to the lowest product of a separate search over sites and conformers, which a learned potential proposed and DFT relaxed. No path to that product was calculated. This case's series take this value. Its route or site, before it relaxed: from another case's search, with the protons on and beside the graft free to move. In it O104 is bonded to Si81, Sn117 and Y110; O111 is bonded to H112, H115 and Y110; H112 is bonded to O111; H113 is bonded to O114; O114 is bonded to H113, Sn117 and Y110; H115 is bonded to O111; Sn117 is bonded to N137, N128, N146, O104 and O114.", "eV": {"r²SCAN+rVV10": -2.22, "HSE06-D3(BJ)": -2.05, "rev-vdW-DF2": -1.97, "RPBE": -0.63}, "agreement": "The slab's 3 methods with dispersion agree on the sign, and span 0.25 eV, or 11% of r²SCAN+rVV10's value. RPBE, without dispersion, has the same sign as r²SCAN+rVV10."}, {"quantity": "reaction energy before anything leaves", "definition": "The energy of the path's end less that of the reactants apart.", "eV": {"r²SCAN+rVV10": -2.77, "HSE06-D3(BJ)": -2.49, "rev-vdW-DF2": -2.47, "RPBE": 0.06}, "agreement": "The slab's 3 methods with dispersion agree on the sign, and span 0.30 eV, or 11% of r²SCAN+rVV10's value. RPBE, without dispersion, has the opposite sign to r²SCAN+rVV10."}, {"quantity": "desorption energy of what leaves", "definition": "The energy of the products apart less that of the path's end. It includes the surface's relaxation afterwards, and no barrier to it was searched for.", "eV": {"r²SCAN+rVV10": 1.12, "HSE06-D3(BJ)": 0.98, "rev-vdW-DF2": 0.98, "RPBE": -0.21}, "agreement": "The slab's 3 methods with dispersion agree on the sign, and span 0.14 eV, or 13% of r²SCAN+rVV10's value. RPBE, without dispersion, has the opposite sign to r²SCAN+rVV10.", "zero_point_term_to_add_eV": {"r²SCAN+rVV10": -0.1}}], "rate_constants": {"about": "log₁₀ of rates in s⁻¹ over one saddle at one site, by harmonic transition-state theory. Each takes its method's energies, and r²SCAN+rVV10's quantum vibrations of the atoms that the zero-point terms cover, with those under 50 cm⁻¹ raised to that. The spread is that of the methods with dispersion. It isn't the whole error, since tunnelling, other paths, anharmonic motion and the other atoms' entropy are left out. None is given where a barrier is too low for the theory, or from a molecule that the method binds by under 3kT. They haven't been checked against measurements, and aren't rates of growth or etching.", "tables": [{"of": "From the adsorbed complex over the saddle. The molecule can desorb instead, so this doesn't rank gases by how readily they react. Another stretch of the step rises by more than this barrier, so the whole step can be slower.", "rates": [{"celsius": 100, "log10_per_second": {"r²SCAN+rVV10": 9.6, "HSE06-D3(BJ)": 9.3, "rev-vdW-DF2": 10.6, "RPBE": null}, "spread_in_decades": 1.3}, {"celsius": 200, "log10_per_second": {"r²SCAN+rVV10": 10.3, "HSE06-D3(BJ)": 10.1, "rev-vdW-DF2": 11.1, "RPBE": null}, "spread_in_decades": 1.0}, {"celsius": 300, "log10_per_second": {"r²SCAN+rVV10": 10.8, "HSE06-D3(BJ)": 10.6, "rev-vdW-DF2": 11.5, "RPBE": null}, "spread_in_decades": 0.9}, {"celsius": 400, "log10_per_second": {"r²SCAN+rVV10": 11.1, "HSE06-D3(BJ)": 11.0, "rev-vdW-DF2": 11.7, "RPBE": null}, "spread_in_decades": 0.7}]}, {"of": "Backwards from the path's end over the saddle. The molecule can desorb instead, so this doesn't rank gases by how readily they react. ", "rates": [{"celsius": 100, "log10_per_second": {"r²SCAN+rVV10": 0.7, "HSE06-D3(BJ)": 1.0, "rev-vdW-DF2": 2.6, "RPBE": null}, "spread_in_decades": 1.9}, {"celsius": 200, "log10_per_second": {"r²SCAN+rVV10": 3.5, "HSE06-D3(BJ)": 3.8, "rev-vdW-DF2": 5.0, "RPBE": null}, "spread_in_decades": 1.5}, {"celsius": 300, "log10_per_second": {"r²SCAN+rVV10": 5.3, "HSE06-D3(BJ)": 5.6, "rev-vdW-DF2": 6.6, "RPBE": null}, "spread_in_decades": 1.3}, {"celsius": 400, "log10_per_second": {"r²SCAN+rVV10": 6.7, "HSE06-D3(BJ)": 6.8, "rev-vdW-DF2": 7.7, "RPBE": null}, "spread_in_decades": 1.0}]}]}, "notes": ["In the search for the lowest product the protons around the graft could move. So its bridging O usually keeps an H, with a neighbouring group having lost one instead, and the graft can gain a further bond to the surface. The equation shows neither.", "HSE06-D3(BJ)'s exact exchange is on VASP's coarser grid (PRECFOCK = Fast). "], "states": {"about": "All of these are r²SCAN+rVV10's, unless a key names another method. An atom's number is its place in the cell, and a bonded neighbour is any atom within about 1.3 times the sum of the covalent radii, which at a saddle can be a mere contact. Energies count from the surface before the step, with any arriving gas far away. An imaginary wavenumber is from DFT's curvature along a direction that the optimiser's model gave, so its size is roughly a lower limit. Stiff vibrations are the harmonic ones above 1300 cm⁻¹, of the atoms around the reacting bonds alone. A slab's gap and edges are those of the whole thin slab at its k-points, surface states and underside included, so they aren't the material's own. Where a molecule has no bound empty level, its LUMO is a state of its box. The dipole is the whole cell's, and is positive where its positive end is on top. Bader's charges are from VASP's smooth valence density, in basins that critic2 found, and in tests lay up to 0.23 e from those of our DFT code (about 6% of Si's, and 10% of H's). ", "in_order": [{"state": "the surface before the step", "is": "a minimum", "lengths_Å": {"O114–H116": 0.95}, "stiff_vibrations_per_cm": [3930], "bonded_neighbours_Å": {"O114": "H116 0.95, Y110 2.03", "H116": "O114 0.95"}, "bader_charges_e": {"O114": -1.39, "H116": 0.64}, "gap_eV": {"r²SCAN+rVV10": 5.63, "HSE06-D3(BJ)": 6.6}, "band_edges_from_the_vacuum_eV": {"r²SCAN+rVV10": {"highest_filled": -6.87, "lowest_empty": -1.23}, "HSE06-D3(BJ)": {"highest_filled": -7.75, "lowest_empty": -1.15}}, "dipole_e_Å": 0.36}, {"state": "the arriving gas", "is": "a molecule of SnC₈H₂₄N₄", "lengths_Å": {"Sn117–N119": 2.04}, "bonded_neighbours_Å": {"Sn117": "N119 2.04, N146 2.04, N128 2.04, N137 2.04", "N119": "C120 1.45, C118 1.45, Sn117 2.04"}, "bader_charges_e": {"Sn117": 2.08, "N119": -1.27}, "homo_lumo_gap_eV": {"r²SCAN+rVV10": 3.87, "HSE06-D3(BJ)": 4.81}}, {"state": "the adsorbed complex", "is": "a minimum off the path, the lowest that was found with the gas whole, which may lie at another site", "energy_eV": -1.95, "lengths_Å": {"Sn117–N119": 2.06, "Sn117–O114": 2.19, "N146–Y110": 2.52}, "bonded_neighbours_Å": {"Y110": "O98 2.14, O114 2.22, O105 2.23, O111 2.34, O104 2.66, O78 2.68, N146 2.52", "O114": "H116 0.96, Sn117 2.19, Y110 2.22", "Sn117": "N119 2.06, N137 2.08, N128 2.11, N146 2.19, O114 2.19", "N119": "C120 1.45, C118 1.45, Sn117 2.06", "N146": "C145 1.47, C147 1.48, Sn117 2.19, Y110 2.52"}, "bader_charges_e": {"Y110": 2.29, "O114": -1.35, "Sn117": 2.16, "N119": -1.25, "N146": -1.25, "sum over the atoms from the gas": 0.11}, "gap_eV": {"r²SCAN+rVV10": 3.28, "HSE06-D3(BJ)": 4.23}, "dipole_e_Å": 0.4, "other_bonds_since_the_reactants": "Y110–N146 formed"}, {"state": "the path's start", "is": "a minimum", "energy_eV": -1.91, "lengths_Å": {"H116–N119": 2.35, "Sn117–O114": 2.22, "O114–H116": 0.97, "Sn117–N119": 2.07}, "other_bonds_since_the_reactants": "Y110–N146 formed"}, {"state": "the saddle", "is": "a saddle", "energy_eV": -1.61, "lengths_Å": {"H116–N119": 1.33, "Sn117–O114": 2.11, "O114–H116": 1.2, "Sn117–N119": 2.22}, "angles_deg": {"O114–H116–N119": 143, "Sn117–N119–H116": 72, "H116–O114–Sn117": 78, "N119–Sn117–O114": 67}, "imaginary_wavenumber_per_cm": 1090, "bonded_neighbours_Å": {"O114": "H116 1.20, Sn117 2.11, Y110 2.15", "H116": "O114 1.20, N119 1.33, Sn117 2.20", "Sn117": "N137 2.08, N128 2.09, N146 2.16, N119 2.22, O114 2.11, H116 2.20", "N119": "H116 1.33, C120 1.46, C118 1.46, Sn117 2.22"}, "bader_charges_e": {"O114": -1.31, "H116": 0.57, "Sn117": 2.12, "N119": -1.24}, "gap_eV": {"r²SCAN+rVV10": 3.39, "HSE06-D3(BJ)": 4.38}, "dipole_e_Å": 0.6, "other_bonds_since_the_reactants": "Y110–N146 formed"}, {"state": "the path's end", "is": "a minimum", "energy_eV": -2.77, "lengths_Å": {"H116–N119": 1.02, "Sn117–O114": 2.07, "O114–H116": 2.57, "Sn117–N119": 2.38}, "bonded_neighbours_Å": {"O114": "Si81 1.77, Sn117 2.07, Y110 2.25", "H116": "N119 1.02", "Sn117": "N137 2.05, N128 2.14, N146 2.19, N119 2.38, O114 2.07, O104 2.28", "N119": "H116 1.02, C120 1.48, C118 1.48, Sn117 2.38"}, "bader_charges_e": {"O114": -1.43, "H116": 0.49, "Sn117": 2.26, "N119": -1.21}, "gap_eV": {"r²SCAN+rVV10": 3.74, "HSE06-D3(BJ)": 4.64}, "dipole_e_Å": 0.89, "other_bonds_since_the_reactants": "Si81–O114, O104–Sn117 and Y110–N146 formed, and O104–Y110 parted"}, {"state": "the surface after the step", "is": "a minimum", "lengths_Å": {"Sn117–O114": 2.02}, "bonded_neighbours_Å": {"O114": "Si81 1.79, Sn117 2.02, Y110 2.25", "Sn117": "O114 2.02, O104 2.25, N137 2.03, N146 2.10, N128 2.12"}, "bader_charges_e": {"O114": -1.41, "Sn117": 2.18}, "gap_eV": {"r²SCAN+rVV10": 3.8, "HSE06-D3(BJ)": 4.85}, "band_edges_from_the_vacuum_eV": {"r²SCAN+rVV10": {"highest_filled": -5.25, "lowest_empty": -1.45}, "HSE06-D3(BJ)": {"highest_filled": -5.95, "lowest_empty": -1.1}}, "dipole_e_Å": 1.03, "other_bonds_since_the_reactants": "Si81–O114, O104–Sn117 and Y110–N146 formed, and O104–Y110 parted"}, {"state": "the leaving gas", "is": "a molecule of C₂H₇N", "lengths_Å": {"H116–N119": 1.01}, "bonded_neighbours_Å": {"H116": "N119 1.01", "N119": "H116 1.01, C120 1.45, C118 1.45"}, "bader_charges_e": {"H116": 0.39, "N119": -1.14}, "homo_lumo_gap_eV": {"r²SCAN+rVV10": 5.13, "HSE06-D3(BJ)": 5.61}}]}, "structures": {"about": "Positions in Å of the reacting groups and the atoms that hold them, with the vacuum along +z. The slab is periodic in its plane, so two bonded atoms may be printed a cell apart. The minima and saddles are r²SCAN+rVV10's.", "the path's start": "Si81 4.94 12.30 12.65; O104 4.62 11.52 14.05; Y110 2.50 12.94 14.88; O114 4.37 14.07 15.29; H116 5.20 14.03 14.80; Sn117 4.99 13.43 17.32; C118 7.84 12.55 16.93; N119 6.83 13.43 16.38; C120 7.40 14.70 15.96; H121 8.37 12.97 17.80; H122 8.60 12.35 16.15; H123 7.41 11.59 17.22; H124 6.63 15.38 15.58; H125 8.14 14.54 15.17; H126 7.93 15.23 16.78; C127 3.42 15.24 19.28; N128 3.77 15.08 17.87; C129 4.10 16.37 17.27; H130 3.30 14.27 19.76; H131 2.48 15.80 19.36; H132 4.19 15.80 19.84; H133 4.97 16.85 17.75; H134 4.30 16.25 16.20; H135 3.25 17.06 17.38; C136 5.80 11.59 19.74; N137 5.51 12.92 19.28; C138 6.39 13.89 19.91; H139 5.60 11.50 20.83; H140 5.17 10.85 19.25; H141 6.85 11.28 19.59; H142 6.18 13.97 20.98; H143 6.25 14.89 19.48; H144 7.46 13.63 19.81; C145 2.57 11.72 18.06; N146 3.54 11.88 16.96; C147 4.13 10.55 16.70; H148 2.09 12.67 18.30; H149 3.02 11.32 18.97; H150 1.78 11.03 17.74; H151 5.09 10.64 16.18; H152 3.46 9.94 16.08; H153 4.30 9.99 17.63", "the saddle": "Si81 4.95 12.28 12.69; O104 4.68 11.43 14.06; Y110 2.47 12.96 14.88; O114 4.37 13.91 15.24; H116 5.57 13.92 15.21; Sn117 4.85 13.44 17.23; C118 7.52 12.65 15.77; N119 6.65 13.81 15.97; C120 7.41 15.04 16.10; H121 8.15 12.46 16.65; H122 8.17 12.81 14.91; H123 6.91 11.76 15.57; H124 6.73 15.89 16.17; H125 8.04 15.18 15.21; H126 8.07 15.04 16.97; C127 3.61 15.29 19.34; N128 3.75 15.09 17.90; C129 3.97 16.36 17.21; H130 3.54 14.33 19.86; H131 2.70 15.87 19.55; H132 4.46 15.83 19.78; H133 4.85 16.90 17.59; H134 4.08 16.19 16.14; H135 3.10 17.02 17.36; C136 6.07 11.49 19.30; N137 5.73 12.87 19.03; C138 6.81 13.76 19.42; H139 6.25 11.36 20.37; H140 5.24 10.83 19.03; H141 6.97 11.14 18.77; H142 6.98 13.69 20.51; H143 6.57 14.80 19.19; H144 7.78 13.52 18.93; C145 2.44 11.84 18.19; N146 3.36 11.90 17.04; C147 3.83 10.53 16.75; H148 2.05 12.82 18.45; H149 2.92 11.40 19.07; H150 1.57 11.20 17.94; H151 4.77 10.54 16.21; H152 3.09 9.99 16.14; H153 3.97 9.95 17.67", "the path's end": "Si81 5.02 12.28 13.10; O104 5.40 10.98 14.21; Y110 2.31 12.89 14.71; O114 4.55 13.08 14.61; H116 7.12 12.97 14.54; Sn117 5.22 12.00 16.24; C118 8.31 11.58 15.41; N119 7.37 12.71 15.49; C120 8.04 13.89 16.09; H121 8.71 11.36 16.40; H122 9.14 11.82 14.73; H123 7.79 10.69 15.04; H124 7.46 14.78 15.87; H125 9.04 14.01 15.65; H126 8.13 13.76 17.17; C127 4.86 13.50 18.96; N128 4.75 13.65 17.51; C129 5.13 15.01 17.11; H130 4.70 12.46 19.26; H131 4.10 14.12 19.46; H132 5.84 13.82 19.34; H133 6.12 15.30 17.49; H134 5.13 15.10 16.02; H135 4.41 15.73 17.52; C136 6.20 9.22 17.08; N137 6.08 10.61 17.47; C138 7.05 10.98 18.47; H139 5.96 8.55 17.93; H140 5.52 8.97 16.27; H141 7.22 8.97 16.75; H142 6.81 10.53 19.45; H143 7.09 12.06 18.62; H144 8.07 10.64 18.22; C145 2.67 11.14 17.71; N146 3.18 11.21 16.34; C147 2.96 9.88 15.74; H148 2.71 12.10 18.21; H149 3.22 10.40 18.31; H150 1.61 10.82 17.69; H151 3.33 9.82 14.72; H152 1.89 9.66 15.71; H153 3.44 9.08 16.33"}, "notes_on_the_results": {"doubts": ["On the prepared surface one OH had gained or lost an atom, which the equations don't show.", "One of the potential's lowest adsorbed complexes reacted as DFT relaxed it, by this step or another, so there may be a way with no barrier, or a deeper well before the saddle.", "This path's product lies 0.6 eV above the lowest that was found in r²SCAN+rVV10, so the rise to it is this path's alone, and the step's may be far lower."]}, "run_times": ["search for the lowest product with the learned potential PET-MAD and D3(BJ), 4 runs (127 to 153 atoms): 456 to 957 s each on 16 vCPUs (AMD EPYC).", "first guesses at the step's saddles with the learned potential PET-MAD and D3(BJ), 5 runs (127 to 153 atoms): 355 to 711 s each on 16 vCPUs (AMD EPYC, Intel Xeon).", "relaxations with a learned potential, and not DFT, 6 runs (116 to 153 atoms): 33 to 89 s each on one shared H100.", "checks of the proposed structures with the learned potential PET-MAD and D3(BJ), 6 runs (127 to 153 atoms): 74 to 606 s each on 8 vCPUs (AMD EPYC, Intel Xeon).", "r²SCAN+rVV10 relaxation in VASP, with the learned potential PET-MAD choosing the steps (112 atoms): 765 s on 16 vCPUs (AMD EPYC).", "r²SCAN+rVV10 single point in VASP, after a rough start in RPBE, 41 runs (112 to 153 atoms): 283 to 1,303 s each on 32 vCPUs (AMD EPYC, Intel Xeon).", "r²SCAN+rVV10 relaxation of a molecule in VASP, with the learned potential PET-MAD choosing the steps, 10 runs (3 to 37 atoms): 92 to 3,261 s each on 8 vCPUs (AMD EPYC, Intel Xeon).", "r²SCAN+rVV10 single point of a molecule in VASP, after a rough start in RPBE, 6 runs (3 to 37 atoms): 86 to 3,541 s each on 8 vCPUs (AMD EPYC, Intel Xeon).", "r²SCAN+rVV10 relaxation in VASP, with the learned potential PET-MAD choosing the steps, 37 runs (116 to 153 atoms): 263 to 2,482 s each on 32 vCPUs (AMD EPYC, Intel Xeon).", "search for the step's paths with the learned potential PET-MAD and D3(BJ), 2 runs (153 atoms): 9,346 to 11,273 s each on 16 vCPUs (AMD EPYC).", "searches for saddles and their ends with a learned potential, and not DFT, 6 runs (153 atoms): 51 to 419 s each on one shared H100.", "turning groups about their bonds, with no energies, 2 runs: 3 to 5 s each on 4 vCPUs (AMD EPYC, Intel Xeon).", "r²SCAN+rVV10 search for saddles and their ends in VASP, with the learned potential PET-MAD choosing the steps, 2 runs (153 atoms): 9,948 to 23,768 s each on 32 vCPUs (AMD EPYC).", "relaxations with the learned potential PET-MAD and D3(BJ), 2 runs (143 atoms): 148 to 303 s each on 16 vCPUs (AMD EPYC).", "rev-vdW-DF2 single point in VASP, after a rough start in RPBE, 10 runs (116 to 153 atoms): 237 to 1,118 s each on 16 vCPUs (AMD EPYC, Intel Xeon).", "RPBE single point in VASP, after a rough start in RPBE, 10 runs (116 to 153 atoms): 263 to 829 s each on 16 vCPUs (AMD EPYC, Intel Xeon).", "HSE06-D3(BJ) single point in VASP, after a rough start in RPBE, 10 runs (116 to 153 atoms): 562 to 1,776 s each on 32 vCPUs (AMD EPYC, Intel Xeon).", "rev-vdW-DF2 single point of a molecule in VASP, after a rough start in RPBE, 2 runs (10 to 37 atoms): 66 to 3,101 s each on 8 vCPUs (AMD EPYC).", "RPBE single point of a molecule in VASP, after a rough start in RPBE, 2 runs (10 to 37 atoms): 33 to 1,656 s each on 8 vCPUs (AMD EPYC).", "HSE06-D3(BJ) single point of a molecule in VASP, after a rough start in RPBE, 2 runs (10 to 37 atoms): 47 to 210 s each on 8 vCPUs (AMD EPYC).", "r²SCAN+rVV10 force constants by finite differences in VASP, 8 runs (116 to 153 atoms): 1,204 to 12,561 s each on 32 vCPUs (AMD EPYC, Intel Xeon).", "r²SCAN+rVV10 force constants by finite differences in VASP, 2 runs (10 to 37 atoms): 1,930 to 6,824 s each on 8 vCPUs (AMD EPYC)."]}